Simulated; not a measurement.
{"formula": "Cs5RuO4F2", "space_group": "Amm2", "property": "relaxed structure and formation energy", "method": {"name": "r²SCAN+rVV10", "program": "dft"}, "notes": ["The hull is built from a list of measured and predicted phases of these elements, in the same method. Most of those were relaxed by a learned potential and then loosely by DFT, which in a few left the potential's cell as it was.", "In our tests the cohesive energies of 22 transition metals missed by 0.4 eV per atom on average, and a compound carries its elements' errors in proportion.", "A label such as Cs1 counts that element's sites, in the structure's order.", "The formation energy is relative to bcc Cs, hcp Ru, O₂ molecules and F₂ molecules.", "Our list of phases has no other structure of this formula, so none was compared.", "Without a U, the gap in r²SCAN+rVV10 of a compound with moments on an open d shell can be several times too narrow.", "The calculation leaves out spin–orbit coupling, which is strong on Ru, and can change or remove the moments, and with them the order and any gap.", "r²SCAN+rVV10 can choose the wrong magnetic order, or give one to a crystal that really has none."], "caution": "Some of these results are doubtful; see the notes after them.", "values": {"formation_energy_eV_per_atom": -1.915, "energy_above_hull_meV_per_atom": 56, "cohesive_energy_eV_per_atom": 3.89, "band_gap_eV": 0.34, "gap_is_direct": false, "least_direct_gap_eV": 0.36, "density_g_per_cm3": 4.78, "volume_Å3_per_atom": 25.14, "magnetic_order": "ferromagnetic", "kind_of_order_is_decided_in_this_method": false, "net_moment_μB_per_formula_unit": 1.0, "dimensions_of_bonding": 3, "is_polar": true, "nearest_neighbours_Å": {"Ru–O": 1.83, "Cs–F": 2.9, "Cs–O": 2.92}, "neighbours": {"Cs1": "2 O at 2.92 Å and 4 F (2 at 2.97 and 2 at 3.27 Å)", "Cs2": "2 F at 2.90 and 2.94 Å and 4 O (3 at 2.95 to 3.08 and 1 at 3.49 Å)", "Ru": "4 O (2 at 1.83 and 2 at 1.84 Å) [RuO₄ tetrahedron, angles 101 to 113°]", "O1": "1 Ru at 1.83 Å and 5 Cs (1 at 2.92, 2 at 3.08 and 2 at 3.49 Å)", "O2": "1 Ru at 1.84 Å and 4 Cs (2 at 2.95 and 2 at 3.07 Å)", "F": "6 Cs at 2.90 to 3.27 Å"}, "shortest_distances_of_other_pairs_Å": {"Cs–Cs": 3.75, "Cs–Ru": 3.81}, "lowest_mixture_of_other_formulas": [{"formula": "Cs3RuO4", "space_group": "Pnma", "share_of_atoms": 0.667, "formation_energy_eV_per_atom": -1.497, "structure_is_from": "Alexandria"}, {"formula": "CsF", "space_group": "Fm-3m", "share_of_atoms": 0.333, "formation_energy_eV_per_atom": -2.919, "structure_is_from": "the Materials Project"}], "energy_above_that_mixture_meV_per_atom": 56}, "structure": {"cell": {"a": 8.37, "b": 10.336, "c": 6.974}, "sites": [["Cs", "2a", 0, 0, 0], ["Cs", "8f", 0.2659, 0.1834, 0.4873], ["Ru", "2b", 0.5, 0, -0.0129], ["O", "4c", 0.3263, 0, 0.1463], ["O", "4e", 0.5, 0.1367, 0.8192], ["F", "4d", 0, 0.2301, 0.744]], "relaxed_in": "r²SCAN+rVV10", "before_relaxation": {"source": "a calculated one from the Alexandria database", "space_group": "Amm2", "cell": {"a": 8.45, "b": 10.878, "c": 7.13}, "sites": [["Cs", "2a", 0, 0, 0], ["Cs", "8f", 0.2657, 0.1839, 0.4908], ["Ru", "2b", 0.5, 0, 0.0004], ["O", "4c", 0.3242, 0, 0.157], ["O", "4e", 0.5, 0.1352, 0.8399], ["F", "4d", 0, 0.2198, 0.753]]}}, "notes_on_the_results": {"notes": ["DFT reaches this structure both by itself and after a learned potential has taken the relaxation's first steps. No distortion of lower symmetry was looked for, except any that an order of spins or orbitals brings, so the crystal may be unstable against one.", "The magnetic order is undecided, since the lowest states are too close to rank with confidence.", "The band gap is indirect, from a point near k = (0.49, 0, 0.51) to a point near k = (0, 0, 0.65). Both edges of the gap belong to the minority spin. The least direct gap within one spin lies at a point near k = (0, 0, 0.56). Here k is in the reciprocal axes of the conventional cell."], "on_the_method": {"known_error": "On compounds with a large volume per atom in our tests, it missed measured formation enthalpies by 0.06 eV per atom and volumes by 1.7% on average. Its competing phases and elements may have used any of our builds. Put on one zero, their energies agreed within 0.13 meV per atom in nine of ten, but about one magnetic run in fifty ended in another state."}}, "run_times": {"relaxation_and_ground_state": ["The learned potential PET-MAD, first guess at the structure, which DFT may not use (12 atoms): 16 s on 4 vCPUs (AMD EPYC).", "r²SCAN+rVV10 single point, 6 runs (12 atoms): from 15 s (48 k-points, light settings) to 28 s (64 k-points, spin-polarised, light settings) on 4 vCPUs (Intel Xeon), summing to 2.3 min.", "r²SCAN+rVV10 single point, 10 runs (spin-polarised): from 10 s (24 atoms, 24 k-points, light settings) to 52 s (12 atoms, 144 k-points) on 16 vCPUs (Intel Xeon), summing to 4.0 min.", "r²SCAN+rVV10 relaxation, 6 runs (spin-polarised): from 20 s (24 atoms, 36 k-points, 2 steps) to 32 s (12 atoms, 60 k-points, 5 steps) on 16 vCPUs (Intel Xeon), summing to 2.4 min.", "r²SCAN+rVV10 single point with band energies, 2 runs (12 atoms, 144 k-points, spin-polarised): 21 s (bands at 28 k-points) and 60 s (bands at 94 k-points) on 16 vCPUs (Intel Xeon).", "Together these used 2.2 vCPU-hours."]}}